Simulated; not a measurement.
{"formula": "Cu2NiSe2", "space_group": "Ibam", "property": "band gap", "method": {"name": "HSE06, without phonons or spin–orbit coupling", "program": "dft", "known_error": "In our tests HSE06 left no gap in two magnets that are measured to have one of about 1 eV or more."}, "notes": ["The calculation keeps the crystal's symmetry, so it could miss a gap that needs orbitals or charges to order, or atoms to pair.", "The remaining notes are on the crystal's structure and ground state.", "r²SCAN can give a metal moments that are too large, or that the real one lacks, and can choose the wrong order."], "values": {"band_gap_eV": 0.0, "sizes_of_the_largest_moments_within_atomic_spheres_μB": {"Ni": 0.89}}, "structure": {"cell": {"a": 5.833, "b": 10.22, "c": 5.148}, "sites": [["Cu", "8j", 0.1681, 0.3833, 0], ["Ni", "4a", 0, 0, 0.25], ["Se", "8j", 0.2518, 0.1382, 0]], "relaxed_in": "r²SCAN", "starting_structure": "a calculated one from the Alexandria database"}, "ground_state": {"method": "r²SCAN", "program": "dft", "energy_above_hull_meV_per_atom": 86, "band_gap_eV": 0.0, "magnetic_order": "antiferromagnetic"}, "run_times": {"this_property": ["HSE06 single point with band energies (20 atoms, 64 k-points, bands at 7 k-points, spin-polarised): 65 s on 32 vCPUs (AMD EPYC).", "PBEsol+U single point (20 atoms, 8 k-points, spin-polarised): 11 s on 4 vCPUs (Intel Xeon).", "HSE06 single point (20 atoms, 64 k-points, spin-polarised): 2.1 min on 16 vCPUs (AMD EPYC).", "Together these used 69 vCPU-minutes."]}}